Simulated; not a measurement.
{"formula": "LaFeAl9", "space_group": "P6_3/mmc", "property": "Mössbauer parameters", "of": {"nucleus": "57Fe"}, "method": {"name": "r²SCAN", "program": "dft", "known_error": "In our tests its isomer shifts missed 37 measured ones by 0.07 mm/s on average, and its splittings were typically a quarter off, but far more in FeSi, FeP and FeSe and where d orbitals are nearly degenerate."}, "notes": ["The parameters are for atoms at rest. Velocities are for the γ ray of 14.41 keV. The splitting has the sign of eQVzz, for the excited level's tabulated quadrupole moment Q of +160 mb (Stone, IAEA, INDC(NDS)-0833, 2021).", "The isomer shift is against α-iron, at room temperature, from the density at the nucleus by a straight line that is fitted to the measured shifts of 37 sites.", "The remaining notes are on the crystal's structure and ground state.", "r²SCAN puts the magnetic metals Cr, Fe and Co too low in energy beside many of their compounds, so one that has been made can seem unstable, most of all where that element is among its competing phases."], "values": {"sites": {"Fe": {"isomer_shift_mm_per_s": 0.05, "quadrupole_splitting_mm_per_s": -0.32, "Vzz_1e21_V_per_m2": -1.92, "asymmetry": 0, "Vzz_axis": "along c"}}}, "structure": {"cell": {"a": 7.342, "c": 8.239}, "sites": [["La", "2b", 0, 0, 0.25], ["Fe", "2c", "1/3", "2/3", 0.25], ["Al", "6h", 0.526, 0.052, 0.25], ["Al", "12k", 0.2099, 0.4198, 0.0214]], "relaxed_in": "r²SCAN", "starting_structure": "a guess, made by putting other elements into another crystal's structure, and relaxing or resizing it with learned potentials"}, "ground_state": {"method": "r²SCAN", "program": "dft", "energy_above_hull_meV_per_atom": 9, "magnetic_order": "none"}, "notes_on_the_results": {"notes": ["By Löwdin's projections, Fe's d orbitals hold 7.26 electrons, and dxy + dx²−y² − (dxz + dyz)/2 − dz² is −0.01, with z along the axis of Vzz. These counts move charge from anions to cations, so they compare only between sites with like neighbours, and to about 0.03 electron. A positive imbalance makes Vzz more positive, but uneven p orbitals, which aren't counted, often outweigh it."]}, "run_times": {"this_property": ["r²SCAN single point with electric field gradients, 2 runs (22 atoms): 8 s (294 k-points) and 10 s (648 k-points) on 16 vCPUs (AMD EPYC).", "r²SCAN single point (22 atoms, 294 k-points): 10 s on 16 vCPUs (AMD EPYC).", "Together these used 7.5 vCPU-minutes."]}}